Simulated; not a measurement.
{"formula": "Y6Mg23Te", "space_group": "Fm-3m", "property": "optical response and colour of a metal", "method": {"name": "r²SCAN", "program": "dft", "known_error": "In our tests on 21 metals, its reflectance near 633 nm missed the measured one by 4 percentage points in the median, but by 19 to 28 in copper, TiN and AuAl₂, and in an earlier test by 38 in VN."}, "notes": ["The spectrum is that of independent particles, without local fields or spin–orbit coupling. The free electrons' damping isn't calculated, but taken as 0.1 eV. The transitions between bands are smeared by 0.1 eV, and their lifetimes, which would smooth peaks and dips, are left out.", "A reflectance is a flat surface's at normal incidence, and the colour is that of its mirror reflection in daylight. They and ε are means over polarisations. The film is free-standing and has that mean ε, and the sunlight is AM1.5G. The sphere is far smaller than the wavelength, and a value for a range is a mean over photon energy. The dip is the lowest clear local minimum from 390 to 750 nm, and its place is only rough.", "The lowest plasmon is taken as the first energy at which ε₁ rises through zero with an ε₂ under 2, or under 5 if that zero is sharp. The strongest peak of energy loss can lie far higher. Over 8 eV ε₁ often grazes zero, so the plasmon can be many eV wide, and another zero could have counted. Its energy hasn't been tested against measurement."], "structure": {"cell": {"a": 14.339}, "sites": [["Y", "24e", 0.2886, 0, 0], ["Mg", "4a", 0, 0, 0], ["Mg", "24d", 0, 0.25, 0.25], ["Mg", "32f", 0.1217, 0.1217, 0.1217], ["Mg", "32f", 0.331, 0.331, 0.331], ["Te", "4b", 0.5, 0.5, 0.5]], "relaxed_in": "r²SCAN", "starting_structure": "a guess, made by putting other elements into another crystal's structure, and relaxing or resizing it with learned potentials"}, "values": {"unscreened_plasma_energy_of_free_electrons_eV": 2.33, "lowest_plasmon_eV": 11.61, "interband_onset_eV": null, "reflectance_percent": {"450 nm": 68, "550 nm": 66, "633 nm": 65, "650 nm": 65}, "permittivity_at_633_nm": {"ε1": -9.6, "ε2": 22}, "dip_in_reflectance": {"wavelength_nm": 740, "reflectance_percent": 64}, "interband_ε2": {"0.5 eV": 76, "0.75 eV": 72, "1 eV": 51, "1.25 eV": 41, "1.5 eV": 24, "2 eV": 21, "3 eV": 8.6, "5 eV": 2.8}, "plasmonic_quality_−ε1/ε2_at_633_nm": 0.44, "colour_CIELAB": {"L*": 85, "a*": 0, "b*": -1, "C*": 1}, "sunlight_absorbed_by_an_opaque_piece_percent": 32, "daylight_through_a_10_nm_film_percent": 22, "absorption_of_a_small_sphere_in_water_um2_per_um3": {"400 to 700 nm": 16, "700 to 1350 nm": 4.2}, "mean_interband_ε2_from_800_to_2500_nm": 53}, "ground_state": {"method": "r²SCAN", "program": "dft", "energy_above_hull_meV_per_atom": 0, "magnetic_order": "none"}, "notes_on_the_results": {"notes": ["The mean ε₁ first rises through zero at 0.52 eV, but with an ε₂ of 79 that is too damped to count as a plasmon. The lowest zero that is sharp, or has little loss, is the plasmon at 11.61 eV.", "The mean ε₂ of the transitions between bands is already over 1 at 0.3 eV, the lowest energy that is looked at, so no onset is given. A clear window, in which it stays under 1 just above the plasmon, is looked for only where the plasmon lies under 5 eV.", "The absorption of a small sphere of it in water has no strong, clear peak between 0.5 and 5 eV, but rises to 178 μm² per μm³ by 5 eV. The sphere's plasmon needs ε₁ near −3.5 and a small ε₂."]}, "run_times": {"this_property": ["r²SCAN single point with independent-particle optics (30 atoms, 5×5×5 k-mesh, 390 bands, k·p interpolation between the k-points): 93 s on 16 vCPUs (Intel Xeon)."]}}